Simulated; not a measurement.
{"formula": "InV3O9", "space_group": "C2/c", "property": "surface energy and band edges", "of": {"face": "(1 0 0)", "termination": "half a plane of In, with O at 0.29 Å beneath it as cut"}, "method": {"name": "r²SCAN on a slab, with HSE06 for the band edges that are marked so", "program": "dft", "known_error": "In our tests on ten faces, ionisation energies were on average 0.4 eV off in HSE06 and 0.8 in r²SCAN, and up to 1.1 and 1.7 too low (MgO), and seven faces' affinities 0.3 and 0.4 eV off on average, and up to 0.9 and 1.2; the surface energy is untested."}, "notes": ["The band edges are the crystal's own, and leave out the face's states in the gap.", "The cut leaves half of one plane on each side, and a face that ends in a whole plane can have very different values.", "The cut breaks 8.1 In–O (2.13 to 2.15 Å) bonds per nm², for the two new faces together.", "The slab is bare and stoichiometric. A learned potential (PET-OMat) chose its cut and starting positions, from which r²SCAN relaxed it, with its middle held. A reconstruction may have been missed.", "The remaining notes are on the crystal's structure and ground state.", "In our tests on thirteen oxides of pentavalent V, the gap in r²SCAN was from 13% narrower than the measured one to 30% wider, and more often wider."], "caution": "Some of these results are doubtful; see the notes after them.", "values": {"surface_energy_J_per_m2": 0.74, "ionisation_energy_eV": 8.37, "electron_affinity_eV": 5.31, "ionisation_energy_hse06_eV": 9.16, "electron_affinity_hse06_eV": 4.95, "gap_at_face_eV": 2.65, "filled_surface_states_above_valence_top_eV": 0.41, "tensile_surface_stress_averaged_over_directions_N_per_m": -0.4, "outer_atoms_move_out_from_slab_middle_A": {"In": -1.24}}, "structure": {"cell": {"a": 14.443, "b": 7.193, "c": 10.341, "beta": 125.92}, "sites": [["In", "4c", 0.25, 0.25, 0], ["V", "4e", 0, 0.4651, 0.25], ["V", "8f", 0.1159, 0.1016, 0.1773], ["O", "4a", 0, 0, 0], ["O", "8f", 0.0692, 0.3217, 0.193], ["O", "8f", 0.0967, 0.4039, 0.9025], ["O", "8f", 0.1534, 0.0296, 0.8324], ["O", "8f", 0.2252, 0.1266, 0.1666]], "relaxed_in": "r²SCAN", "starting_structure": "a calculated one from the Alexandria database", "slab": {"atoms": 78, "thickness_A": 17.5, "surface_cell": {"a": 7.19, "b": 10.34, "gamma": 90.0}}}, "ground_state": {"method": "r²SCAN", "program": "dft", "energy_above_hull_meV_per_atom": 2, "magnetic_order": "none"}, "notes_on_the_results": {"notes": ["Relaxing moves In atoms by up to 1.6 Å, so the values are of a face that has rearranged, and may no longer end as it was cut."]}, "run_times": {"this_property": ["The learned potential PET-OMat, first guess at the structure, which DFT may not use (26 atoms): 10 s on 4 vCPUs (AMD EPYC).", "The learned potential PET-OMat, screening and relaxations of candidate slabs, 6 runs: from 3.1 min (at most 128 atoms, 1 face) to 21 min (at most 128 atoms, 13 faces) on 16 vCPUs (AMD EPYC), summing to 52 min.", "r²SCAN single point, 15 runs: from 15 s (52 atoms, 4 k-points, cell with vacuum) to 10 min (130 atoms, 35 k-points, cell with vacuum) on 16 vCPUs (AMD EPYC), summing to 40 min.", "r²SCAN single point, 5 runs (26 atoms): from 18 s (30 k-points) to 24 s (36 k-points) on 4 vCPUs (AMD EPYC), summing to 1.7 min.", "r²SCAN relaxation in a fixed cell, 2 runs (6 k-points, cell with vacuum, 8 steps): 39 s (52 atoms) and 58 s (78 atoms) on 16 vCPUs (AMD EPYC).", "r²SCAN single point with band energies (78 atoms, 6 k-points, bands at 14 k-points, cell with vacuum): 84 s on 16 vCPUs (AMD EPYC).", "r²SCAN single point with band energies, 2 runs (26 atoms, bands at 1 k-point): 12 s (18 k-points) and 13 s (16 k-points) on 4 vCPUs (AMD EPYC).", "HSE06 single point with band energies (26 atoms, 16 k-points, bands at 2 k-points): 30 s on 16 vCPUs (AMD EPYC).", "HSE06 single point (52 atoms, 4 k-points, cell with vacuum): 69 s on 16 vCPUs (AMD EPYC).", "Together these used 26 vCPU-hours.", "These runs were for 5 cuts of its faces together."]}}